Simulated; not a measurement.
{"subject": "Diffusion of one Ir adatom at a close-packed step of Ir(100)", "series": ["Adatoms at a close-packed step of Ir(100), in which the adatom changes", "Ir adatoms at a close-packed step of metals' fcc (100) faces, in which the substrate's metal changes", "Metals' own adatoms at a close-packed step of metals' fcc (100) faces, in which the metal changes"], "substrate": "The cell has Ir₈₀ and one adatom, in 10.84 × 12.42 Å at 84°, and is 23.5 Å high. It was cut from the fcc crystal (a = 3.834 Å in r²SCAN+rVV10), with close-packed rows along x, and its lowest 40 atoms are held. The slab is the vicinal (9 1 1) face, whose straight steps have no kinks and lie only four or five rows apart. The clean slab was relaxed in each semilocal method, also from one random shake, which found nothing lower by over 0.02 eV. No other reconstruction was tried, whatever the real face does.", "method": {"r²SCAN+rVV10": "Plane-wave PAW in the DFT code, with a cutoff of 570 eV (the middle of a smooth one), 3 × 3 k-points centred on Γ, Gaussian smearing of 0.15 eV extrapolated to zero, and a dipole correction. Spin is collinear, with a free moment. Each site and saddle is converged to 0.03 eV/Å on DFT's own forces, and each saddle's DFT curvature along its path is negative or nearly zero, unless a doubt says otherwise. Forces had an SCF tolerance of 1e-6 eV an atom, which is looser than the default. Each energy had the default, and the program's search for lower electronic states.", "PBEsol": "Converged in the same way at its own lattice constant (-0.1%), with a cutoff of 420 eV. Its points began at r²SCAN+rVV10's, and it had no search of its own for other sites or paths.", "RPBE": "Converged in the same way at its own lattice constant (+1.4%), with a cutoff of 420 eV. Its points began at r²SCAN+rVV10's, and it had no search of its own for other sites or paths.", "search": "The learned potential PET-MAD-S v1.6.0, corrected to this case's 35 r²SCAN+rVV10 points, proposed the structures. From 23 unlike places it found 5 sites and traced 7 paths between sites, and 3 exchanges with one surface atom, of which DFT followed the lowest if it came within about 0.6 eV of the hops. Every energy here is DFT's, but which sites a saddle joins, and the stability of each point in other directions, rest on that corrected potential.", "left_out": "The energies have no zero-point or thermal part, and no spin–orbit coupling. The cell is neutral, and the surface has no defects but those named."}, "known_errors": ["Against 5 measured barriers along steps, r²SCAN+rVV10's median error is 35% (0.27 eV), and against 10 measured Ehrlich–Schwoebel barriers it is 0.15 eV (120% of their mean size), with 0.68 eV the worst. PBEsol's are 39% and 136%, and RPBE's 30% and 98%. Always guessing the median measured value would err by 18% and 0.05 eV (44%), so both miss our marks. It was noticed afterwards that one measured descent probably counts from a trap at the step's brink. Counted so, r²SCAN+rVV10's median error falls to 0.10 eV (85%), which still misses. Real steps have kinks, at which descent can be easier. On flat faces, mostly of metals, r²SCAN+rVV10's barriers have a median error of 26% against 87 measurements, which misses our mark of 20%.", "Against 26 measured adsorption energies of metal atoms, nearly all on metals, r²SCAN+rVV10's median error is 26% (0.53 eV; always guessing the measured median gives 15%), and it binds too strongly in 21. That misses our mark of 10%.", "A harder search from other starts, begun on another potential, was made for 7 random cases of this sort (1 slower one had not ended, and may do worse). It changed none of 27 barriers by over 0.03 eV, and 1 more had a value in only one of the searches. Rearranged structures are only met by chance, and it met one over 0.1 eV below the usual search's lowest in none of those cases.", "In 4 random cases at steps, one more layer with a finer k-mesh and more vacuum changed barriers by a mean of 0.02 eV (4% of their mean size) and at most 0.05 eV, and adsorption energies by a mean of 0.01 eV (1% or less of their mean size) and at most 0.01 eV. It changed one case's Ehrlich–Schwoebel barriers by more, from +0.09 to -0.06 eV by a hop, and from -0.07 to -0.16 by exchange. Wider terraces weren't tried. "], "meanings": "An adsorption energy is from the clean slab and the free atom, and is negative where the atom binds. The terrace's hop runs along the step, between the first and second rows behind the edge's own. A barrier for descending counts from the lowest site at the brink, or from the terrace's if the brink has none. An Ehrlich–Schwoebel barrier is the descent's saddle less that of the terrace's hop. In an exchange the adatom takes the place of an atom of the edge, and pushes it out to the step's foot. Exchange on the terrace and along the foot isn't covered, though on some (100) faces it is the terrace's easier move.", "energies_eV": {"barrier for hopping on the terrace": {"r²SCAN+rVV10": 1.16, "PBEsol": 1.163, "RPBE": 1.014}, "barrier for hopping along the step's foot": {"r²SCAN+rVV10": 1.104, "PBEsol": 1.114, "RPBE": 0.99}, "barrier for descending by a hop": {"r²SCAN+rVV10": 1.486, "PBEsol": 1.536, "RPBE": 1.275}, "Ehrlich–Schwoebel barrier, by a hop": {"r²SCAN+rVV10": 0.33, "PBEsol": 0.328, "RPBE": 0.225}, "barrier for descending by exchange": {"r²SCAN+rVV10": 1.176, "PBEsol": 1.287, "RPBE": 1.122}, "Ehrlich–Schwoebel barrier, by exchange": {"r²SCAN+rVV10": 0.02, "PBEsol": 0.079, "RPBE": 0.072}, "energy at the step's foot, from the terrace": {"r²SCAN+rVV10": -0.426, "PBEsol": -0.482, "RPBE": -0.299}, "adsorption energy at the step's foot": {"r²SCAN+rVV10": -7.192, "PBEsol": -7.922, "RPBE": -6.19}}, "agreement_between_methods": ["The barrier for hopping along the step's foot spans 0.124 eV among these 3 methods, or 12% of their mean size.", "The adsorption energy at the step's foot spans 1.732 eV among these 3 methods, or 24% of their mean size.", "Of descent by a hop and descent by exchange, descent by exchange is lower in r²SCAN+rVV10, PBEsol and RPBE.", "They agree on the sign of each energy that more than one of them gives."], "rates_per_second": {"about": "At 25, 100, 250 and 400 °C, for crossing one copy of that saddle from the site that its barrier counts from, by transition-state theory with no tunnelling or recrossing. Every method takes r²SCAN+rVV10's prefactors, which treat the adatom alone, on a held slab, as a quantum harmonic oscillator. The prefactors haven't been checked against measurements, and an error of 0.1 eV in a barrier changes a rate 49-fold at 25 °C and 5.6-fold at 400 °C.", "hopping on the terrace": {"prefactor": "1.8e12, 1.8e12, 1.8e12, 1.8e12 (from vibrations of 2.8, 2.9 and 4.6 THz at the site, and 4.0 and 5.3 THz across the saddle)", "r²SCAN+rVV10": "4.5e-8, 3.9e-4, 1.2e1, 3.8e3", "PBEsol": "4.0e-8, 3.6e-4, 1.1e1, 3.6e3", "RPBE": "1.3e-5, 3.7e-2, 3.1e2, 4.7e4", "fastest_over_slowest": "3.3e2, 1.0e2, 27, 13"}, "hopping along the step's foot": {"prefactor": "4.0e12, 4.0e12, 4.0e12, 4.0e12 (from vibrations of 3.3, 3.4 and 4.8 THz at the site, and 2.7 and 5.0 THz across the saddle)", "r²SCAN+rVV10": "8.7e-7, 4.9e-3, 9.2e1, 2.1e4", "PBEsol": "5.9e-7, 3.6e-3, 7.3e1, 1.8e4", "RPBE": "7.4e-5, 1.7e-1, 1.1e3, 1.5e5", "fastest_over_slowest": "1.2e2, 47, 16, 8.5"}, "descending by a hop": {"prefactor": "2.2e12, 2.2e12, 2.2e12, 2.2e12 (from vibrations of 2.7, 3.1 and 4.7 THz at the site, and 3.5 and 5.0 THz across the saddle)", "r²SCAN+rVV10": "1.7e-13, 1.9e-8, 1.1e-2, 1.7e1", "PBEsol": "2.4e-14, 4.0e-9, 3.5e-3, 7.0e0", "RPBE": "6.2e-10, 1.3e-5, 1.2e0, 6.3e2", "fastest_over_slowest": "2.6e4, 3.4e3, 3.3e2, 90"}, "descending by exchange": {"prefactor": "1.8e12, 1.8e12, 1.8e12, 1.8e12 (assumed to be that for hopping on the terrace, so these rates may be tenfold off or more)", "r²SCAN+rVV10": "2.4e-8, 2.4e-4, 8.5e0, 2.9e3", "PBEsol": "3.2e-10, 7.5e-6, 7.3e-1, 4.2e2", "RPBE": "2.0e-7, 1.3e-3, 2.8e1, 7.2e3", "fastest_over_slowest": "6.2e2, 1.7e2, 39, 17"}}, "sites_and_saddles_in_r²SCAN+rVV10": {"terrace site": {"nearest_neighbours_A": "2 Ir at 2.51, 2 Ir at 2.52", "distance_beyond_the_edge's_row_A": -4.01, "height_over_the_edge's_row_A": 1.73, "most_displaced_atom_of_the_slab": "Ir, by 0.09 Å", "adatom's_Bader_charge_e": -0.07, "adatom's_Hirshfeld_moment_muB": 0.73, "cell's_moment_muB": 1.76, "change_in_the_work_function_eV": -0.27, "atoms_around_the_adatom_A": "Ir 0.00 0.00 0.00; Ir -1.39 1.59 -1.36; Ir 1.39 1.59 -1.36; Ir 1.38 -1.15 -1.77; Ir -1.38 -1.15 -1.77; Ir 0.00 0.49 -3.44"}, "saddle on the terrace": {"energy_over_the_terrace_site_eV": 1.16, "nearest_neighbours_A": "2 Ir at 2.33", "distance_beyond_the_edge's_row_A": -4.01, "height_over_the_edge's_row_A": 1.88, "most_displaced_atom_of_the_slab": "Ir, by 0.25 Å", "adatom's_Bader_charge_e": -0.1, "adatom's_Hirshfeld_moment_muB": 0.0, "change_in_the_work_function_eV": -0.3, "adatom's_rough_share_of_the_motion_along_the_path": 0.97, "atoms_around_the_adatom_A": "Ir 0.00 0.00 0.00; Ir 0.00 1.80 -1.47; Ir 0.00 -1.26 -1.96; Ir -2.72 -1.09 -1.97; Ir 2.72 -1.10 -1.97; Ir 2.73 1.60 -1.58; Ir -2.73 1.60 -1.58; Ir -1.34 0.51 -3.56; Ir 1.34 0.51 -3.56"}, "site at the brink": {"energy_over_the_terrace_site_eV": 0.004, "nearest_neighbours_A": "2 Ir at 2.52, 2 Ir at 2.53", "distance_beyond_the_edge's_row_A": -1.31, "height_over_the_edge's_row_A": 1.71, "most_displaced_atom_of_the_slab": "Ir, by 0.09 Å", "adatom's_Bader_charge_e": -0.11, "adatom's_Hirshfeld_moment_muB": 0.65, "cell's_moment_muB": 1.16, "change_in_the_work_function_eV": -0.29, "atoms_around_the_adatom_A": "Ir 0.00 0.00 0.00; Ir 1.40 -1.13 -1.77; Ir -1.39 -1.13 -1.77; Ir -1.40 1.54 -1.44; Ir 1.41 1.54 -1.44; Ir 0.00 0.49 -3.46"}, "saddle of the descent by a hop": {"energy_over_the_terrace_site_eV": 1.49, "nearest_neighbours_A": "2 Ir at 2.35", "distance_beyond_the_edge's_row_A": 1.13, "height_over_the_edge's_row_A": 1.57, "most_displaced_atom_of_the_slab": "Ir, by 0.17 Å", "adatom's_Bader_charge_e": -0.08, "adatom's_Hirshfeld_moment_muB": 1.03, "cell's_moment_muB": 1.29, "change_in_the_work_function_eV": -0.33, "adatom's_rough_share_of_the_motion_along_the_path": 0.93, "atoms_around_the_adatom_A": "Ir 0.00 0.00 0.00; Ir 1.48 -0.86 -1.62; Ir -1.48 -0.86 -1.62; Ir 0.00 0.78 -3.17; Ir 0.00 -1.94 -3.68; Ir -2.73 0.79 -3.19; Ir 2.73 0.79 -3.20; Ir 1.37 -3.52 -2.09; Ir -1.37 -3.52 -2.09"}, "saddle of the descent by exchange": {"energy_over_the_terrace_site_eV": 1.18, "nearest_neighbours_A": "1 Ir at 2.35, 2 Ir at 2.41", "distance_beyond_the_edge's_row_A": -0.66, "height_over_the_edge's_row_A": 1.04, "most_displaced_atom_of_the_slab": "Ir, by 1.41 Å, with its neighbours 1 Ir at 2.35, 1 Ir at 2.47, 1 Ir at 2.54, 1 Ir at 2.75 Å", "adatom's_Bader_charge_e": -0.01, "adatom's_Hirshfeld_moment_muB": 0.42, "cell's_moment_muB": 0.85, "change_in_the_work_function_eV": -0.05, "adatom's_rough_share_of_the_motion_along_the_path": 0.65, "atoms_around_the_adatom_A": "Ir 0.00 0.00 0.00; Ir -1.21 2.00 -0.28; Ir 2.09 0.81 -0.89; Ir -0.79 -1.91 -1.25; Ir 0.58 -0.25 -2.85; Ir 1.96 -1.87 -1.25; Ir 0.58 2.49 -2.31; Ir -2.13 -0.26 -2.87; Ir -3.42 0.91 -0.90; Ir -3.48 -1.84 -1.27; Ir -2.14 2.50 -2.51"}, "site at the step's foot": {"energy_over_the_terrace_site_eV": -0.426, "nearest_neighbours_A": "2 Ir at 2.53, 2 Ir at 2.57, 1 Ir at 2.69", "distance_beyond_the_edge's_row_A": 2.73, "height_over_the_edge's_row_A": -0.07, "most_displaced_atom_of_the_slab": "Ir, by 0.08 Å", "adatom's_Bader_charge_e": -0.05, "adatom's_Hirshfeld_moment_muB": 0.0, "change_in_the_work_function_eV": -0.09, "atoms_around_the_adatom_A": "Ir 0.00 0.00 0.00; Ir 1.39 -1.06 -1.83; Ir -1.39 -1.07 -1.83; Ir -1.37 1.61 -1.45; Ir 1.37 1.61 -1.45; Ir 0.00 -2.67 -0.33; Ir 0.00 0.57 -3.55; Ir 2.74 -2.72 -0.33; Ir -2.74 -2.73 -0.33"}, "saddle along the step's foot": {"energy_over_the_terrace_site_eV": 0.678, "nearest_neighbours_A": "1 Ir at 2.42, 1 Ir at 2.56, 1 Ir at 2.57, 1 Ir at 2.87", "distance_beyond_the_edge's_row_A": 2.44, "height_over_the_edge's_row_A": 0.24, "most_displaced_atom_of_the_slab": "Ir, by 0.22 Å", "adatom's_Bader_charge_e": -0.05, "adatom's_Hirshfeld_moment_muB": 0.0, "change_in_the_work_function_eV": -0.12, "adatom's_rough_share_of_the_motion_along_the_path": 0.92, "atoms_around_the_adatom_A": "Ir 0.00 0.00 0.00; Ir 0.38 -0.79 -2.26; Ir 0.36 1.90 -1.67; Ir -0.98 -2.30 -0.59; Ir 1.69 -2.24 -0.57; Ir -2.38 -0.69 -2.07; Ir -2.35 1.95 -1.76; Ir 3.11 -0.70 -2.10; Ir -0.99 0.91 -3.80; Ir 3.09 1.94 -1.77"}}, "clean_surface": {"work_function_eV": {"r²SCAN+rVV10": 5.59, "PBEsol": 5.56, "RPBE": 5.28}}, "free_atom": {"moment_muB": {"r²SCAN+rVV10": 3.0, "PBEsol": 3.0, "RPBE": 3.0}}, "run_times": ["r²SCAN+rVV10 relaxation of a bulk metal in the DFT code (1 atoms): 12 s on 8 vCPUs (AMD EPYC).", "r²SCAN+rVV10 relaxation of a clean slab (80 atoms): 917 s on 16 vCPUs (AMD EPYC).", "search for sites and paths on the learned potential PET-MAD-S v1.6.0 (81 atoms): 395 s on 8 vCPUs (AMD EPYC).", "r²SCAN+rVV10 single points that steer the search in the DFT code, 6 runs (81 atoms): 306 to 523 s each on 16 vCPUs (AMD EPYC).", "search for sites and paths on the learned potential PET-MAD-S v1.6.0, corrected to the DFT points so far, 6 runs (81 atoms): 134 to 397 s each on 8 vCPUs (AMD EPYC).", "r²SCAN+rVV10 points that settle a minimum, and its search for lower states, in the DFT code, 3 runs (81 atoms): 636 to 977 s each on 16 vCPUs (AMD EPYC).", "r²SCAN+rVV10 points that settle a saddle, and its search for lower states, in the DFT code, 5 runs (81 atoms): 933 to 1,761 s each on 16 vCPUs (AMD EPYC).", "r²SCAN+rVV10 single point of a clean slab, with the search for lower states, in the DFT code (80 atoms): 865 s on 16 vCPUs (AMD EPYC).", "r²SCAN+rVV10 states of a free atom in the DFT code (1 atoms): 242 s on 8 vCPUs (AMD EPYC).", "r²SCAN+rVV10 single points for the adatom's vibrations in the DFT code, 6 runs (81 atoms): 334 to 1,179 s each on 16 vCPUs (AMD EPYC).", "PBEsol relaxation of a bulk metal in the DFT code (1 atoms): 8 s on 8 vCPUs (AMD EPYC).", "PBEsol relaxation of a clean slab, 2 runs (80 atoms): 46 to 311 s each on 16 vCPUs (AMD EPYC).", "PBEsol single point of a clean slab, with the search for lower states, in the DFT code (80 atoms): 323 s on 16 vCPUs (AMD EPYC).", "PBEsol states of a free atom in the DFT code (1 atoms): 30 s on 8 vCPUs (AMD EPYC).", "PBEsol points that settle a minimum, and its search for lower states, in the DFT code, 3 runs (81 atoms): 361 to 413 s each on 16 vCPUs (AMD EPYC).", "PBEsol points that settle a saddle, and its search for lower states, in the DFT code, 5 runs (81 atoms): 446 to 708 s each on 16 vCPUs (AMD EPYC).", "RPBE relaxation of a bulk metal in the DFT code (1 atoms): 9 s on 8 vCPUs (AMD EPYC).", "RPBE relaxation of a clean slab, 2 runs (80 atoms): 50 to 303 s each on 16 vCPUs (AMD EPYC).", "RPBE single point of a clean slab, with the search for lower states, in the DFT code (80 atoms): 371 s on 16 vCPUs (AMD EPYC).", "RPBE states of a free atom in the DFT code (1 atoms): 49 s on 8 vCPUs (AMD EPYC).", "RPBE points that settle a minimum, and its search for lower states, in the DFT code, 3 runs (81 atoms): 401 to 507 s each on 16 vCPUs (AMD EPYC).", "RPBE points that settle a saddle, and its search for lower states, in the DFT code, 5 runs (81 atoms): 474 to 1,196 s each on 16 vCPUs (AMD EPYC)."]}